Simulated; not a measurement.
{"material": "amorphous Ge₇₉Bi₂₁ oxide", "nominal_atomic_percent": {"Bi": 7.25, "Ge": 27.29, "O": 65.46}, "how_its_cells_were_made": "The learned potential PET-MAD-S 1.6 cooled 6 melts of about 100 atoms (starting temperature 3300 to 3600 K) at 74 to 80 K/ps, with its pressure corrected to DFT's, to 45% of their starting temperature, and then to 300 K in a few ps. VASP, in r²SCAN+rVV10 without spin, then relaxed each glass's atoms and volume at 0 K. Springs kept the hot anions from pairing. So fast a quench leaves more disorder than a real glass has, and the composition may really crystallise or unmix.", "cell": "Number 6 of 6. One cell's values scatter about the glass's.", "atoms_in_the_cell": {"Bi": 8, "Ge": 28, "O": 68}, "structure": {"method": "A learned potential's quench, last relaxed in r²SCAN+rVV10 by our DFT code.", "cubic_cell_side_angstrom": 11.707, "positions_angstrom": {"Bi": [[3.23, 3.66, 3.58], [9.06, 0.06, 3.49], [8.48, 11.24, 9.78], [3.31, 6.32, 9.75], [0.83, 9.23, 8.97], [7.01, 3.42, 3.25], [0.0, 1.46, 9.04], [9.2, 2.2, 0.5]], "Ge": [[11.46, 0.04, 1.11], [1.68, 5.8, 1.27], [2.84, 7.43, 3.43], [6.91, 6.1, 9.48], [10.64, 6.97, 0.19], [8.07, 0.13, 6.66], [11.68, 2.12, 4.76], [7.79, 5.73, 0.68], [4.73, 9.45, 9.9], [0.25, 8.85, 2.09], [9.62, 7.92, 9.16], [5.9, 1.41, 0.68], [5.69, 1.91, 7.05], [3.15, 5.77, 6.15], [4.38, 0.96, 9.54], [2.28, 0.18, 11.25], [7.65, 7.2, 5.15], [5.27, 10.79, 5.8], [1.26, 2.63, 0.5], [4.57, 10.28, 0.94], [3.07, 10.39, 3.79], [7.4, 4.45, 6.79], [10.43, 3.98, 6.98], [5.72, 6.67, 2.69], [10.7, 8.54, 4.96], [0.76, 11.1, 5.82], [0.28, 6.69, 7.1], [5.08, 8.12, 7.21]], "O": [[6.38, 7.68, 6.18], [6.27, 3.26, 6.1], [2.78, 6.39, 0.09], [1.33, 10.35, 7.28], [9.87, 1.09, 10.15], [6.99, 10.56, 6.03], [0.6, 11.37, 11.27], [4.64, 2.25, 8.4], [4.09, 6.66, 7.44], [10.68, 3.45, 5.33], [1.51, 5.45, 6.64], [3.44, 10.61, 11.28], [5.72, 11.51, 1.39], [3.55, 6.99, 4.99], [4.69, 1.62, 11.12], [7.81, 5.2, 10.71], [7.88, 5.47, 5.44], [10.8, 8.24, 7.86], [9.24, 11.22, 7.77], [1.96, 3.99, 1.27], [0.47, 10.59, 2.23], [10.57, 6.8, 10.17], [3.66, 4.22, 5.58], [11.62, 1.81, 1.29], [6.32, 6.56, 1.05], [8.77, 3.59, 7.4], [2.45, 1.34, 0.82], [9.08, 6.89, 0.92], [7.06, 1.09, 7.77], [4.84, 0.78, 6.02], [4.36, 7.78, 2.57], [2.37, 5.68, 2.99], [11.66, 5.72, 0.88], [9.63, 9.45, 10.01], [10.53, 5.72, 7.19], [5.44, 9.21, 11.54], [1.37, 2.78, 4.01], [0.26, 7.53, 5.54], [6.48, 5.09, 8.11], [2.08, 11.51, 4.69], [5.11, 11.1, 9.24], [5.8, 8.65, 8.72], [2.14, 8.95, 4.1], [8.08, 4.3, 1.63], [9.74, 0.01, 1.03], [4.29, 9.59, 6.64], [11.31, 8.57, 0.49], [3.21, 10.37, 2.04], [2.61, 0.73, 9.6], [11.02, 10.26, 5.22], [3.24, 8.54, 9.62], [10.88, 1.04, 3.64], [0.81, 2.76, 10.55], [0.25, 1.05, 6.19], [5.58, 2.58, 1.92], [8.27, 1.72, 2.46], [4.78, 10.52, 4.15], [1.59, 7.69, 2.04], [7.12, 7.41, 3.51], [8.08, 7.22, 8.76], [10.71, 8.36, 3.21], [8.51, 1.08, 5.29], [5.38, 6.47, 10.18], [7.38, 1.44, 11.46], [5.4, 5.08, 3.27], [11.42, 3.29, 8.19], [1.37, 7.31, 8.37], [9.06, 8.18, 5.45]]}}, "density": {"method": "The volume that VASP's r²SCAN+rVV10 gave after the learned potential's quench.", "known_error": "It was 4% from the measured density (root mean square) in 45 oxide glasses and dense films.", "g_per_cm3": 4.96}, "thermal_conductivity": {"method": "Calculated by the harmonic theory of Allen and Feldman, in r²SCAN+rVV10 without spin, by our plane-wave PAW DFT code. That relaxed the cell's atoms again at its volume, to 0.003 eV/Å, and found its force constants by perturbation theory, at 500 eV and Γ. They were interpolated to 4×4×4 wavevectors, with the long-ranged forces of the Born charges. A mode's diffusivity sums its couplings to the others by the heat flux, and we gave that sum's delta function a Gaussian's standard deviation of 0.98 meV, which is four spacings of the lower half of the modes. The modes have Bose–Einstein statistics, and the structure is frozen at every temperature. Anharmonicity, the long free paths of sound waves, any electrons' heat and a film's interfaces are left out.", "known_error": "It usually reads low, and it failed its check on films. For about 55 bulk oxide glasses at room temperature, it gave a median 0.8 of the measured value, and 0.65 to 1.1 for eight in ten. About a quarter of those were measured as diffusivities, which we multiplied by our own heat capacities. For 19 oxide and nitride films the median was 0.8 too, but that range was 0.5 to 1.6, and it predicted the changes between one laboratory's films no better than assuming none. In–Zn and In–Ga–Zn oxides read 0.45 to 0.75, and no oxide of Hf or Zr could be checked. Other temperatures are nearly unchecked, and the cold values can be much lower still, as Si₃N₄'s was at 100 K.", "at_300_k_w_per_m_k": 0.497, "along_x_y_and_z_at_300_k_w_per_m_k": [0.53, 0.449, 0.513], "by_temperature_w_per_m_k": {"100 K": 0.315, "150 K": 0.392, "200 K": 0.44, "250 K": 0.473, "300 K": 0.497, "400 K": 0.529, "500 K": 0.549, "600 K": 0.561}}, "dielectric_response": {"method": "Perturbation theory in r²SCAN+rVV10 by our DFT code, on a shifted 2×2×2 mesh, with the ions' part from the harmonic modes at Γ. One soft mode can dominate that part in a cell.", "known_error": "These weren't themselves checked against measurements. In 356 oxide cells both constants were a median 2% above those of a method in VASP, whose static constant erred by about 25% against measured oxides. That one was 1.6 to 1.8 times too high for five of nine films with much La or Zr, and only 0.4 to 0.6 of the four highest measured constants, those of Nb₂O₅, SrTa₂O₆, LaLuO₃ and a bismuth borate.", "electronic_dielectric_constant": 3.22, "static_dielectric_constant": 8.62, "mean_born_charges_e": {"Bi": 3.63, "Ge": 3.45, "O": -1.85}}, "run_times": ["r²SCAN+rVV10 relaxation, perturbation theory with a field and Allen–Feldman sums in our DFT code (104 atoms): 756 s on 16 vCPUs (AMD EPYC)."]}